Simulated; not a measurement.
{"material": "amorphous Al₂O₃", "defect": "interstitial Ag", "method": "These results are calculated by density functional theory, in the hybrid HSE06 unless a key names another functional. The film is modelled by 6 periodic cells, with no surface, which were chosen from 8 for a low energy and a wide gap. First the learned potential PET-MAD-S 1.6 quenched them from the melt at about 60 K/ps, with springs to keep hot anions from pairing. r²SCAN then aged each by keeping whichever of over 100 local disturbances lowered it, and r²SCAN+rVV10 relaxed it to zero stress. Plain r²SCAN then relaxed its atoms once more. Each site is a random hollow of a cell. The film only relaxes about the defect, and isn't melted or annealed with it, so an impurity that was there during growth may be bonded otherwise. The search can move the defect by a bond or more, and to another place at each charge. Our plane-wave PAW DFT code relaxed each charge at fixed volume and spin, first in r²SCAN (500 eV) from distorted starts and from the neighbouring charges' structures, and then in HSE06 (450 eV) from the best of those, at the k-point (¼, ¼, ¼), with Γ too for the band edges. Spin–orbit coupling and zero-point motion are left out. Charged cells have Kumagai and Oba's correction, and vertical levels that of Gake et al., both in our own code, with the film's dielectric constants from perturbation theory in r²SCAN, at Γ in one to three of its cells.", "known_error": "In our tests, mostly on vacancies, H and main-group guests in oxides and nitrides, a site's thermodynamic level in HSE06 moved by 0.05 eV in VASP at the same structures (root mean square), by 0.2 in a cell four times as large, and by 0.2 with 60% more starts, which moved a mean of six sites by 0.1. Most hardly moved, and a few by 1 eV or more. Those starts moved HSE06's vertical levels by 0.4 eV, and formation energies in both HSE06 and r²SCAN by 0.2, apart from two sites in Si₃N₄. Where we compared them, HSE06's gaps of such cells lay from about 1.5 eV under measured ones (SiO₂ and AlN) to about 1 over (Nb₂O₅), so whether a level near an edge is in a real film's gap isn't settled.", "check_against_measurements": "In HSE06, eleven vertical levels in amorphous oxides were 0.9 eV from measured absorption, photoemission and detrapping energies (root mean square), which misses our bar of 0.6, though an absorption also has the attraction that these leave out. The error in a change was 1.2 eV, against 2.1 for predicting none. HSE06's thermodynamic levels in two silicate glasses failed against redox potentials in melts: under 80% of pairs were in order, and changes were worse than predicting none. A melt compensates each charge and these cells don't, and the errors follow the defect's charge, by about 1 eV for each unit.", "definitions": "A level is the Fermi level at which two relaxed charges are equal in energy, whatever barrier lies between them. A vertical level keeps the atoms of its first charge, and has no attraction between electron and hole. Each method's edges are its own highest filled and lowest empty levels of the same cell with nothing added. They can be tail states, and they and the film's own traps can lie on the miscoordinated atoms that a fast quench leaves. U is the level at which a charge gains an electron less that at which it loses one. It is given only at sites where every carrier is on or beside the defect, and the spin on the Ag changes in both steps with no bond between anions made or broken, so its mean needn't be the difference of the mean levels. A carrier counts as spread if under about half of it lies in a sphere of 15 atoms' volume. So small a cell can't hold a shallow, hydrogen-like state. A state with no unpaired electron is spin-restricted. Each method has its own state of each charge, which is the lowest that it found, except that one with a spread carrier has to be 0.7 eV lower to count, and one with a carrier trapped elsewhere 0.5 eV. Charges that weren't tried can be lower, as the film itself can trap further carriers. A bond is any contact within 0.45 Å of the covalent radii's sum that no third atom bridges at over 80°. Formation energies have the Fermi level at the method's own valence edge, and exchange atoms with fcc Ag. They leave out what the glass itself gained, where undoing the defect shows a gain. If the Ag held all the change, its formal valence would be the charge. An atom's spin or share is that in its Voronoi cell.", "charges_tried": ["+3", "+2", "+1", "0", "−1"], "site": "4 of 6", "place_angstrom": [5.65, 0.82, 6.36], "the_host_cells_atoms_by_number_of_bonds_in_r2scan": {"Al": {"4": 21, "5": 19, "6": 4}, "O": {"2": 3, "3": 55, "4": 8}}, "structure_before_relaxing_made_from_the_r2scan_host": {"lattice_angstrom": [[10.424, -0.027, -0.093], [-0.027, 10.313, 0.183], [-0.093, 0.183, 10.787]], "positions_angstrom": {"Al1": [9.85, 7.89, 7.23], "Al2": [8.38, 10.27, 3.46], "Al3": [8.18, 6.14, 5.24], "Al4": [0.93, 5.05, 7.98], "Al5": [5.69, 5.9, 3.45], "Al6": [1.79, 2.8, 6.66], "Al7": [2.08, 7.62, 9.2], "Al8": [0.08, 8.21, 1.06], "Al9": [9.79, 3.28, 1.02], "Al10": [8.71, 2.98, 4.95], "Al11": [10.12, 2.55, 9.22], "Al12": [8.47, 6.77, 2.45], "Al13": [10.08, 0.54, 0.66], "Al14": [3.24, 4.98, 10.33], "Al15": [7.33, 9.26, 1.21], "Al16": [2.07, 2.69, 1.3], "Al17": [3.7, 8.1, 3.71], "Al18": [0.57, 10.31, 8.27], "Al19": [4.55, 8.71, 7.82], "Al20": [1.11, 3.77, 4.0], "Al21": [7.0, 4.53, 1.14], "Al22": [7.27, 2.22, 7.83], "Al23": [0.56, 6.94, 4.16], "Al24": [3.09, 0.66, 7.78], "Al25": [1.94, 8.87, 6.0], "Al26": [5.42, 0.74, 9.89], "Al27": [2.8, 9.81, 0.2], "Al28": [8.32, 0.25, 6.35], "Al29": [4.83, 7.76, 10.85], "Al30": [5.78, 5.76, 9.36], "Al31": [1.36, 9.85, 2.83], "Al32": [8.49, 5.01, 8.98], "Al33": [4.83, 2.98, 2.82], "Al34": [5.96, 4.3, 5.68], "Al35": [7.58, 2.14, 2.01], "Al36": [8.29, 9.9, 9.42], "Al37": [4.92, 10.07, 2.38], "Al38": [0.58, 5.84, 0.12], "Al39": [6.44, 8.54, 5.09], "Al40": [7.16, 7.53, 7.83], "Al41": [3.32, 6.19, 6.44], "Al42": [2.79, 5.4, 2.52], "Al43": [4.75, 3.17, 8.2], "Al44": [2.83, 1.24, 3.98], "O45": [5.56, 4.17, 3.92], "O46": [1.97, 10.01, 4.57], "O47": [4.52, 1.31, 3.33], "O48": [7.72, 4.46, 5.35], "O49": [6.88, 5.97, 2.14], "O50": [10.33, 3.52, 5.09], "O51": [4.58, 10.24, 8.76], "O52": [5.96, 8.41, 6.79], "O53": [3.22, 9.2, 2.4], "O54": [8.24, 1.85, 3.64], "O55": [3.39, 2.39, 7.51], "O56": [9.81, 0.73, 9.14], "O57": [4.82, 5.53, 5.99], "O58": [9.09, 9.28, 0.43], "O59": [5.7, 8.5, 1.32], "O60": [8.51, 8.28, 8.72], "O61": [3.24, 8.37, 10.4], "O62": [0.69, 3.5, 2.28], "O63": [7.19, 5.14, 10.3], "O64": [3.4, 7.29, 7.88], "O65": [0.7, 7.7, 10.39], "O66": [2.95, 3.34, 10.73], "O67": [8.33, 1.98, 6.3], "O68": [3.35, 9.64, 6.79], "O69": [8.52, 3.22, 8.68], "O70": [0.81, 8.07, 2.81], "O71": [9.85, 5.92, 7.98], "O72": [3.28, 3.71, 2.51], "O73": [7.43, 0.41, 7.87], "O74": [9.67, 6.57, 1.18], "O75": [8.33, 7.39, 6.39], "O76": [7.07, 5.76, 8.03], "O77": [0.75, 3.31, 8.11], "O78": [4.43, 4.73, 8.86], "O79": [4.77, 5.8, 0.14], "O80": [2.07, 4.93, 6.65], "O81": [6.86, 10.19, 10.44], "O82": [9.73, 9.74, 6.96], "O83": [2.08, 0.24, 9.22], "O84": [9.32, 6.28, 3.92], "O85": [8.41, 3.87, 1.92], "O86": [2.13, 5.55, 0.95], "O87": [8.74, 1.76, 0.73], "O88": [8.11, 8.49, 2.66], "O89": [1.13, 9.77, 0.95], "O90": [5.97, 3.09, 6.9], "O91": [7.7, 9.79, 5.05], "O92": [1.84, 5.76, 9.33], "O93": [1.09, 8.53, 7.98], "O94": [2.3, 2.68, 4.87], "O95": [6.9, 0.36, 2.12], "O96": [0.58, 2.12, 0.19], "O97": [2.08, 1.26, 2.37], "O98": [9.89, 4.59, 10.34], "O99": [0.5, 7.74, 5.73], "O100": [5.18, 9.02, 3.98], "O101": [2.96, 7.53, 5.2], "O102": [1.43, 1.04, 6.93], "O103": [5.89, 2.27, 9.2], "O104": [5.72, 7.63, 9.23], "O105": [1.58, 5.5, 3.81], "O106": [10.02, 0.15, 2.51], "O107": [4.37, 0.39, 0.47], "O108": [6.69, 6.85, 4.54], "O109": [6.06, 3.04, 1.57], "O110": [4.11, 6.49, 2.99], "Ag111": [5.65, 0.82, 6.36]}}, "gap_in_hse06_ev": 5.44, "gap_in_r2scan_ev": 4.34, "levels": [{"charges": "+3/+2", "above_valence_edge_in_hse06_ev": -0.21, "below_conduction_edge_in_hse06_ev": 5.64, "above_valence_edge_in_r2scan_ev": -0.99, "notes_on_hse06": ["Here it lies below the valence edge, so charge +3 is at best metastable.", "Here a carrier lies mainly on the film's atoms beyond the defect's first neighbours at charge +3 and +2, in a trap that the film has anyway or that the defect made."]}, {"charges": "+2/+1", "above_valence_edge_in_hse06_ev": 0.22, "below_conduction_edge_in_hse06_ev": 5.22, "above_valence_edge_in_r2scan_ev": -0.59, "notes_on_hse06": ["Here a carrier lies mainly on the film's atoms beyond the defect's first neighbours at charge +2, in a trap that the film has anyway or that the defect made."]}, {"charges": "+1/0", "above_valence_edge_in_hse06_ev": 3.95, "below_conduction_edge_in_hse06_ev": 1.49, "above_valence_edge_in_r2scan_ev": 3.06}, {"charges": "0/−1", "above_valence_edge_in_hse06_ev": 4.06, "below_conduction_edge_in_hse06_ev": 1.38, "above_valence_edge_in_r2scan_ev": 3.14}], "vertical_levels": [{"from_charge": "+1", "to_charge": "0", "above_valence_edge_in_hse06_ev": 5.07, "below_conduction_edge_in_hse06_ev": 0.37}, {"from_charge": "0", "to_charge": "+1", "above_valence_edge_in_hse06_ev": 2.64, "below_conduction_edge_in_hse06_ev": 2.79}, {"from_charge": "0", "to_charge": "−1", "above_valence_edge_in_hse06_ev": 5.26, "below_conduction_edge_in_hse06_ev": 0.17}, {"from_charge": "−1", "to_charge": "0", "above_valence_edge_in_hse06_ev": 2.68, "below_conduction_edge_in_hse06_ev": 2.75}], "u_by_charge_in_hse06_ev": {"0": 0.11}, "states_in_hse06": [{"charge": "+3", "unpaired_electrons": 2, "carriers": "some trapped elsewhere in the film", "formation_energy_in_r2scan_ev": 1.26, "correction_included_in_hse06_ev": 2.69, "bonds_of_the_added_Ag": "O at 2.44, O at 2.48, O at 2.52 Å", "atoms_with_most_spin": [{"atom": "O106", "spin": 0.87, "from_the_added_atom_angstrom": 5.7, "bonds": "Al at 1.83, Al at 1.97 Å"}, {"atom": "O66", "spin": 0.83, "from_the_added_atom_angstrom": 6.2, "bonds": "Al at 1.82, Al at 1.85 Å"}, {"atom": "O72", "spin": 0.15, "from_the_added_atom_angstrom": 4.8, "bonds": "Al at 1.76, Al at 1.81, Al at 1.93 Å"}], "unpaired_electrons_tried_in_either_method": [0, 2], "starts": {"HSE06": 2, "r²SCAN": 17}, "largest_force_ev_per_angstrom": 0.02, "relaxed_positions_of_atoms_that_moved_over_0.15_angstrom": {"Al2": [8.24, 10.23, 3.55], "Al11": [10.12, 2.72, 9.21], "Al13": [10.18, 0.53, 0.24], "O57": [4.82, 5.43, 6.13], "O66": [3.06, 3.36, 10.88], "O72": [3.33, 3.68, 2.32], "O87": [8.94, 1.66, 0.86], "O90": [5.94, 2.97, 6.78], "O91": [7.57, 9.8, 5.12], "O106": [10.04, -0.08, 2.92], "Ag111": [5.19, 0.83, 5.68]}}, {"charge": "+2", "unpaired_electrons": 1, "carriers": "some trapped elsewhere in the film", "lowest_of_the_charges_tried_at_fermi_levels": "below 0.22 eV", "formation_energy_in_r2scan_ev": 0.27, "correction_included_in_hse06_ev": 1.44, "bonds_of_the_added_Ag": "O at 2.40, O at 2.52, O at 2.52 Å", "atoms_with_most_spin": [{"atom": "O66", "spin": 0.82, "from_the_added_atom_angstrom": 6.2, "bonds": "Al at 1.82, Al at 1.84 Å"}, {"atom": "O72", "spin": 0.15, "from_the_added_atom_angstrom": 4.8, "bonds": "Al at 1.76, Al at 1.80, Al at 1.95 Å"}], "other_minima": [{"uncorrected_energy_over_this_in_hse06_ev": 0.19, "unpaired_electrons": 1}], "unpaired_electrons_tried_in_either_method": [1], "starts": {"HSE06": 2, "r²SCAN": 14}, "largest_force_ev_per_angstrom": 0.012, "relaxed_positions_of_atoms_that_moved_over_0.15_angstrom": {"Al16": [1.97, 2.65, 1.41], "O57": [4.8, 5.43, 6.15], "O66": [3.02, 3.37, 10.89], "O72": [3.31, 3.7, 2.33], "O90": [5.95, 2.98, 6.79], "Ag111": [5.25, 0.83, 5.66]}}, {"charge": "+1", "unpaired_electrons": 0, "carriers": "on or beside the defect", "lowest_of_the_charges_tried_at_fermi_levels": "above 0.22 eV and below 3.95 eV", "formation_energy_in_r2scan_ev": -0.32, "correction_included_in_hse06_ev": 0.53, "bonds_of_the_added_Ag": "O at 2.39, O at 2.52, O at 2.52 Å", "unpaired_electrons_tried_in_either_method": [0, 2], "starts": {"HSE06": 1, "r²SCAN": 11}, "largest_force_ev_per_angstrom": 0.038, "relaxed_positions_of_atoms_that_moved_over_0.15_angstrom": {"Ag111": [5.21, 0.89, 5.66]}}, {"charge": "0", "unpaired_electrons": 1, "carriers": "on or beside the defect", "lowest_of_the_charges_tried_at_fermi_levels": "above 3.95 eV and below 4.06 eV", "formation_energy_in_r2scan_ev": 2.74, "bonds_of_the_added_Ag": "O at 2.54, Al at 2.84 Å", "atoms_with_most_spin": [{"atom": "Ag111", "spin": 0.44}], "unpaired_electrons_tried_in_either_method": [1], "starts": {"HSE06": 1, "r²SCAN": 14}, "largest_force_ev_per_angstrom": 0.032, "relaxed_positions_of_atoms_that_moved_over_0.15_angstrom": {"O47": [4.51, 1.3, 3.16], "Ag111": [5.19, 1.06, 5.59]}}, {"charge": "−1", "unpaired_electrons": 0, "carriers": "on or beside the defect", "lowest_of_the_charges_tried_at_fermi_levels": "above 4.06 eV", "formation_energy_in_r2scan_ev": 5.88, "correction_included_in_hse06_ev": -0.11, "bonds_of_the_added_Ag": "Al at 2.71, Al at 2.71, Al at 3.11 Å", "unpaired_electrons_tried_in_either_method": [0], "starts": {"HSE06": 1, "r²SCAN": 12}, "largest_force_ev_per_angstrom": 0.019, "relaxed_positions_of_atoms_that_moved_over_0.15_angstrom": {"Al5": [5.62, 5.87, 3.59], "Al10": [8.58, 3.01, 4.87], "Al33": [4.78, 2.95, 2.62], "Al34": [5.75, 3.94, 5.51], "O45": [5.55, 4.11, 3.69], "O47": [4.45, 1.28, 2.96], "O48": [7.52, 4.42, 5.23], "O50": [10.12, 3.7, 4.97], "O55": [3.41, 2.4, 7.68], "O57": [4.75, 5.38, 5.66], "O90": [6.09, 3.4, 7.16], "O94": [2.12, 2.69, 4.89], "O109": [6.05, 3.02, 1.41], "Ag111": [5.14, 1.29, 5.51]}}]}